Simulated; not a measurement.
{"formula": "Ba2Pd6InGe", "space_group": "C2/m", "property": "optical response and colour of a metal", "method": {"name": "r²SCAN", "program": "dft", "known_error": "In our tests on 21 metals, its reflectance near 633 nm missed the measured one by 4 percentage points in the median, but by 19 to 28 in copper, TiN and AuAl₂, and in an earlier test by 38 in VN."}, "notes": ["The spectrum is that of independent particles, without local fields or spin–orbit coupling. The free electrons' damping isn't calculated, but taken as 0.1 eV. The transitions between bands are smeared by 0.1 eV, and their lifetimes, which would smooth peaks and dips, are left out.", "A reflectance is a flat surface's at normal incidence, and the colour is that of its mirror reflection in daylight. They and ε are means over polarisations. The film is free-standing and has that mean ε, and the sunlight is AM1.5G. The sphere is far smaller than the wavelength, and a value for a range is a mean over photon energy.", "The lowest plasmon is taken as the first energy at which ε₁ rises through zero with an ε₂ under 2, or under 5 if that zero is sharp. The strongest peak of energy loss can lie far higher. Over 8 eV ε₁ often grazes zero, so the plasmon can be many eV wide, and another zero could have counted. Its energy hasn't been tested against measurement."], "structure": {"cell": {"a": 12.28, "b": 5.732, "c": 8.498, "beta": 129.98}, "sites": [["Ba", "4i", 0.25, 0, 0.7957], ["Pd", "4i", 0.2518, 0, 0.3851], ["Pd", "8j", 0.0276, 0.2464, 0.2928], ["In", "2a", 0, 0, 0], ["Ge", "2d", 0, 0.5, 0.5]], "relaxed_in": "r²SCAN", "starting_structure": "a calculated one from the Alexandria database"}, "values": {"unscreened_plasma_energy_of_free_electrons_eV": 3.01, "least_unscreened_plasma_energy_over_polarisations_eV": 2.61, "polarisation_of_plasmon_and_onset": "in the direction in which the crystal conducts best", "lowest_plasmon_eV": 10.17, "interband_onset_eV": null, "reflectance_percent": {"450 nm": 54, "550 nm": 51, "633 nm": 50, "650 nm": 49}, "permittivity_at_633_nm": {"ε1": 3.4, "ε2": 18}, "interband_ε2": {"0.5 eV": 39, "0.75 eV": 33, "1 eV": 20, "1.25 eV": 18, "1.5 eV": 16, "2 eV": 19, "3 eV": 9.8, "5 eV": 4.0}, "colour_CIELAB": {"L*": 77, "a*": 0, "b*": -3, "C*": 3}, "sunlight_absorbed_by_an_opaque_piece_percent": 47, "daylight_through_a_10_nm_film_percent": 25, "width_of_hyperbolic_range_eV": 0.0, "absorption_of_a_small_sphere_in_water_um2_per_um3": {"400 to 700 nm": 18, "700 to 1350 nm": 6.9}, "mean_interband_ε2_from_800_to_2500_nm": 24}, "ground_state": {"method": "r²SCAN", "program": "dft", "energy_above_hull_meV_per_atom": 43, "magnetic_order": "none"}, "notes_on_the_results": {"notes": ["The free electrons' plasma energy is 3.01 eV (3.2 at 18° from a, 3.2 along b and 2.6 at 58° from c). The plasmon is given for light polarised in the direction in which the crystal conducts best. That polarisation's ε₁ first rises through zero at 0.97 eV, but with an ε₂ of 24 that is too damped to count as a plasmon. The lowest zero that is sharp, or has little loss, is the plasmon at 10.17 eV.", "For light polarised in the direction in which the crystal conducts best, the ε₂ of the transitions between bands is already over 1 at 0.3 eV, the lowest energy that is looked at, so no onset is given. A clear window, in which it stays under 1 just above the plasmon, is looked for only where the plasmon lies under 5 eV.", "The absorption of a small sphere of it in water has no strong, clear peak between 0.5 and 5 eV, but rises to 88 μm² per μm³ by 5 eV. The sphere's plasmon needs ε₁ near −3.5 and a small ε₂.", "From 5.42 eV to 8 eV, the highest that is looked at, ε₁ is negative for one polarisation and positive for another, and that is the widest of several such stretches. But to count as hyperbolic it has to be larger in size than ε₂ in both, and no such range is 0.05 eV wide. Within that stretch it comes nearest at 6.08 eV, where ε is −1.0 + 3.8i along c and 0.87 + 3.4i along b."]}, "run_times": {"this_property": ["r²SCAN single point with independent-particle optics (10 atoms, 288 k-points, 144-point k-mesh for the optics, 184 bands, k·p interpolation between the k-points): 79 s on 16 vCPUs (Intel Xeon)."]}}